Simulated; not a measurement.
{"formula": "Cd2Os2O7", "space_group": "Fd-3m", "property": "a calculation that gave no result", "of": {"calculation": "magnetocrystalline anisotropy", "settings": {"functional": "r2SCAN", "self-consistent": false}}, "method": {"name": "magnetocrystalline anisotropy, for the crystal as relaxed in r²SCAN", "program": "dft"}, "notes": ["The remaining notes are on the crystal's structure and ground state.", "With spin–orbit coupling a gap in r²SCAN is usually too narrow, so it needn't be nearer the real one than the gap without.", "The magnetic orders were compared without spin–orbit coupling, which is strong on Os, and can change which is lowest.", "r²SCAN can choose the wrong magnetic order, or give one to a crystal that really has none."], "caution": "The crystal's structure or ground state is in some doubt; see the notes after the results.", "structure": {"origin_choice": 2, "cell": {"a": 10.196}, "sites": [["Cd", "16c", 0, 0, 0], ["Os", "16d", 0.5, 0.5, 0.5], ["O", "8a", 0.125, 0.125, 0.125], ["O", "48f", 0.4309, 0.125, 0.125]], "relaxed_in": "r²SCAN", "starting_structure": "a calculated one from the Materials Project"}, "ground_state": {"method": "r²SCAN", "program": "dft", "energy_above_hull_meV_per_atom": 0, "magnetic_order": "antiferromagnetic"}, "notes_on_the_results": {"notes": ["The anisotropy is not settled, since the spins' response to spin–orbit coupling could not be solved in second variation. Self-consistent runs, which don't need that response, weren't made.", "The remaining notes are on the crystal's structure and ground state.", "In its magnetic order, a distortion shifts atoms by up to 0.07 Å, which is averaged out in the structure that is given.", "The ground state's band edges weren't searched for again with spin–orbit coupling, so its gap with that may be too wide.", "Without a U, the gap in r²SCAN of a compound with moments on an open d shell can be several times too narrow."]}, "run_times": {"this_calculation": ["r²SCAN single point with force-theorem magnetic anisotropy, stopped by an error (44 atoms, 32 k-points, spin-polarised): 3.0 min on 16 vCPUs (AMD EPYC).", "r²SCAN single point (44 atoms, 32 k-points, spin-polarised): 2.6 min on 16 vCPUs (Intel Xeon).", "pymatgen, Ewald sums of magnetic dipoles: 1 s on 4 vCPUs (AMD EPYC).", "Together these used 90 vCPU-minutes."]}}